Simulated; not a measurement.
{"formula": "Eu2TeBr2", "space_group": "R-3m", "property": "orbital make-up of the electronic states", "method": {"name": "r²SCAN+rVV10, with Löwdin's projections of the states", "program": "our DFT code", "known_error": "In our tests on 61 crystals, our DFT code and VASP agreed within 0.05 eV on a centre and 1 point on a share nine times in ten, but another choice of orbitals often changes a share by 10 to 60% of itself, and typically moves a centre by 0.1 eV, or by 0.3 for an early metal's d and 0.7 for a metal's p."}, "notes": ["Our DFT code projects the states on free atoms' orbitals, made orthogonal by Löwdin's method, and our own script averages over energy, so counts and shares are approximate.", "A shell's centre is the mean energy of the middle 80% of its filled states, over all its element's atoms, and its marks are the means around their 10% and 90% points. Its count includes its share of the bonds, so a formally empty shell has one too.", "Energies are from the valence-band top, and states are counted down to −12 eV, or −17 for Eu 5d, Te 5s, Te 5p and Br 4p. A shell may have gaps between its marks, so its centre is a mean and needn't be a level. Weight in a distant band can pull a mark far out, and the centre too.", "The shares of the highest filled and the lowest empty state are means over any states that are degenerate with them. Those within 0.3 eV can differ, since a flatter band nearby can outweigh that state.", "The rest of the states lies in shells that aren't named, such as most elements' outer s, or in no orbital, as between the atoms. Most metals' empty p shells aren't projected on, so their neighbours' counts and shares take in part of that weight.", "The d shell of Eu is wide enough to take in part of the neighbours' states, so its weight in the filled states can be too high.", "These states are calculated without spin–orbit coupling, which would split Br 4p, Eu 4f and Te 5p, and could mix or swap the make-up of the band edges.", "The remaining notes are on the crystal's structure and ground state.", "r²SCAN can make the volume of a compound of divalent Eu 5% too small.", "r²SCAN puts europium's filled 4f states too high, so the real gap may be much wider than r²SCAN's.", "The ground state's two gaps alone don't show whether spin–orbit coupling has inverted the bands.", "With spin–orbit coupling a gap in r²SCAN+rVV10 is usually too narrow, unless the bands are inverted, so it needn't be nearer the real one than the gap without.", "r²SCAN+rVV10 can choose the wrong magnetic order, or give one to a crystal that really has none."], "caution": "The crystal's structure or ground state is in some doubt; see the notes after the results.", "values": {"filled_shells": {"Eu 5d": {"electrons_per_atom": 1.3, "centre_eV": null, "lower_mark_eV": null, "upper_mark_eV": -2.4}, "Eu 4f": {"electrons_per_atom": 7.0, "centre_eV": -0.23, "lower_mark_eV": -0.3, "upper_mark_eV": -0.1}, "Te 5s": {"electrons_per_atom": 1.6, "centre_eV": -11.68, "lower_mark_eV": -11.8, "upper_mark_eV": -11.6}, "Te 5p": {"electrons_per_atom": 4.6, "centre_eV": -3.21, "lower_mark_eV": -4.3, "upper_mark_eV": -2.6}, "Br 4p": {"electrons_per_atom": 5.3, "centre_eV": -4.73, "lower_mark_eV": -5.3, "upper_mark_eV": -4.0}}, "shares_within_0.3_eV_of_the_valence_band_top_percent": {"Eu 4f": 99, "Eu 5d": 1}, "shares_within_0.3_eV_of_the_conduction_band_bottom_percent": {"Eu 5d": 79, "Eu 4f": 8, "Br 4p": 7, "Te 5p": 1, "the rest": 5}, "shares_of_the_highest_filled_state_percent": {"Eu 4f": 90, "Te 5p": 6, "Br 4p": 3, "Eu 5d": 1}, "shares_of_the_lowest_empty_state_percent": {"Eu 5d": 79, "Eu 4f": 8, "Br 4p": 7, "Te 5s": 1, "the rest": 5}, "other_spins_edge_below_the_valence_band_top_eV": 2.25, "other_spins_edge_above_the_conduction_band_bottom_eV": 0.45, "top_and_bottom_have_opposite_spins": false}, "structure": {"cell": {"a": 4.531, "c": 29.632}, "sites": [["Eu", "6c", 0, 0, 0.3987], ["Te", "3a", 0, 0, 0], ["Br", "6c", 0, 0, 0.2168]], "relaxed_in": "r²SCAN+rVV10", "starting_structure": "a calculated one from the Alexandria database"}, "ground_state": {"method": "r²SCAN+rVV10", "program": "our DFT code", "energy_above_hull_meV_per_atom": 47, "magnetic_order": "ferromagnetic", "kind_of_order_is_decided_in_this_method": false}, "notes_on_the_results": {"notes": ["Part of Eu 5d lies far down, among the s bands, which pull its lower mark down to −14.0 eV, and can pull its centre too, which comes out at −5.13 eV, so neither is given as a value.", "The remaining notes are on the crystal's structure and ground state.", "The magnetic order is undecided, since the lowest states are too close to rank with confidence.", "The gap depends on the order: in r²SCAN+rVV10 and on the same k-points, another state, with opposed spins and no net moment, has a gap that is 0.07 eV wider."]}, "run_times": {"this_property": ["Our DFT code, r²SCAN+rVV10 single point with density of states (5 atoms, 8×8×8 k-mesh, 14×14×14 k-mesh for the density of states, spin-polarised): 38 s on 16 vCPUs (Intel Xeon)."]}}